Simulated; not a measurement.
{"formula": "Hf3ZrZn8", "space_group": "P3m1", "property": "magnetic moments under pressure", "method": {"name": "r²SCAN, from cells of slightly less and more volume with the shape and atoms relaxed, at 0 K", "program": "dft", "known_error": "In our tests of r²SCAN on three strongly magnetic metals, the net moment's fall with pressure was within 12% of the measured one in two of them, but three times too small in YFe₂, and in 29 crystals whose d ln m/d ln V was 1 or more, another meta-GGA found no magnetic order in half, and typically differed by a factor of two in the rest."}, "notes": ["The values leave out spin–orbit coupling.", "The remaining notes are on the crystal's structure and ground state.", "r²SCAN can give a metal moments that are too large, or that the real one lacks, and can choose the wrong order."], "structure": {"cell": {"a": 5.192, "c": 8.344}, "sites": [["Hf", "1a", 0, 0, 0], ["Hf", "1a", 0, 0, 0.3679], ["Hf", "1b", "1/3", "2/3", 0.4997], ["Zr", "1b", "1/3", "2/3", 0.8689], ["Zn", "1c", "2/3", "1/3", 0.4337], ["Zn", "1c", "2/3", "1/3", 0.9341], ["Zn", "3d", 0.4954, 0.5046, 0.1851], ["Zn", "3d", 0.8382, 0.1618, 0.6829]], "relaxed_in": "r²SCAN", "starting_structure": "a calculated one from the Alexandria database"}, "values": {"log_moment_slope_with_log_volume": 0.34, "hydrostatic_bulk_modulus_GPa": 120}, "ground_state": {"method": "r²SCAN", "program": "dft", "energy_above_hull_meV_per_atom": 7, "magnetic_order": "ferromagnetic"}, "notes_on_the_results": {"notes": ["With 2% less and more volume (steps of 0.02 in ln V), and the shape and atoms relaxed, in the same magnetic order, the pressure changes by +2.50 and −2.29 GPa, which is a bulk modulus of 120 GPa. Each 1% of volume changes a by 0.33% and c by 0.34%.", "The integral of the spin density's size, which is 0.37 μB per atom, changes by −0.68% when squeezed and by +0.66% when stretched, so d ln m/d ln V is 0.34. The net moment changes by −0.021 and +0.020 μB per formula unit."]}, "run_times": {"this_property": ["r²SCAN relaxation in a fixed cell, 5 runs (12 atoms, 576 k-points, spin-polarised): from 22 s (1 step) to 64 s (3 steps) on 16 vCPUs, summing to 4.0 min."]}}